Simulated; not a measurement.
{"formula": "LuPu2O4", "space_group": "Fd-3m", "property": "magnetic ground state among collinear orders", "method": {"name": "r²SCAN", "program": "dft", "known_error": "On compounds of Ce, Yb and the actinides in our tests, it told rightly whether a magnet has a net moment or is an antiferromagnet in 29 of 41, and gave moments to 30 of 43 that have no magnetic order."}, "notes": ["The moments are spins alone, and a site's is that within a sphere whose radius is about 0.4 of its atom's shortest bond.", "The values with spin–orbit coupling rest on a further run, with no atom moved and the spins started along c. All the others leave it out. A small change in an actinide's spin doesn't show that the coupling matters little.", "The polarisation is averaged over about 0.1 eV.", "A partly filled 5f shell has several states in r²SCAN, and a calculation can end in one that is up to 0.1 eV per atom above the lowest, with another gap and another ranking of the magnetic orders. In our tests, r²SCAN's volumes for metals with moments on plutonium ran from 6% too small to 10% too large.", "The moments on plutonium are the spins alone, without the orbital moment, which opposes the spin and is usually as large or larger. The real moments on plutonium, and their order, may be quite different, and in many such metals they vanish. With five 5f electrons plutonium's real moment is about 1 μB at most, and with six it is zero, so a larger spin here doesn't mean a larger real moment.", "Without a U, r²SCAN can turn an insulating oxide or halide with moments into a metal.", "r²SCAN can give a metal moments that are too large, or that the real one lacks, and can choose the wrong order."], "caution": "Some of these results are doubtful; see the notes after them.", "structure": {"origin_choice": 2, "cell": {"a": 9.721}, "sites": [["Lu", "8a", 0.125, 0.125, 0.125], ["Pu", "16d", 0.5, 0.5, 0.5], ["O", "32e", 0.2504, 0.2504, 0.2504]], "relaxed_in": "r²SCAN", "starting_structure": "a calculated one from the Open Quantum Materials Database"}, "values": {"magnetic_order": "ferromagnetic", "kind_of_order_is_decided_in_this_method": false, "net_moment_μB_per_formula_unit": 11.0, "magnetisation_T": 1.12, "site_moments_μB": {"Pu": [4.72, 4.57], "O": -0.04}, "spin_polarisation_at_fermi_level_percent": 100, "whole_band_gap_of_the_insulating_spin_eV": 4.57, "with_spin_orbit": {"sizes_of_spin_moments_μB": {"Pu": 4.42}, "net_spin_moment_μB_per_formula_unit": 10.7}, "without_it_on_the_same_k_points": {"sizes_of_spin_moments_μB": {"Pu": {"from": 4.57, "to": 4.72}}, "net_spin_moment_μB_per_formula_unit": 11.0}, "list_of_orders_from_another_structure_or_filling": [{"order": "spins opposed in 1/4 of the Pu–Pu pairs at 3.43 Å and half at 5.94 Å", "energy_meV_per_magnetic_atom": -0.6}, {"order": "parallel spins", "energy_meV_per_magnetic_atom": 0}, {"order": "spins opposed in 1/3 of the Pu–Pu pairs at 3.43 Å and 2/3 at 5.94 Å", "energy_meV_per_magnetic_atom": 53}, {"order": "spins opposed in 2/3 of the Pu–Pu pairs at 3.43 Å and 2/3 at 5.94 Å", "energy_meV_per_magnetic_atom": 82}]}, "ground_state": {"method": "r²SCAN", "program": "dft", "energy_above_hull_meV_per_atom": 213}, "notes_on_the_results": {"notes": ["Opposed spins lay about as low or lower in the rougher runs, and that order may not have been relaxed in the structure by which parallel spins then gained, so the kind of order isn't decided.", "By their coarse meshes of k-points, the list's energies can be several meV off.", "The runs in the list of orders had another structure, spin state or filling of the orbitals than the ground state, so their energies don't measure the coupling of its spins.", "This is the lowest state found from five collinear starts. The list's distances and energies, per Pu, are from rougher runs with fewer k-points, on the structure to which parallel spins first relaxed. With the two compared states relaxed and with the full k-points, the best other state lies 9.7 meV per Pu higher. The list leaves out further states, from +93 up.", "Parallel spins gain 57 meV per Pu by a distortion that changes the crystal's symmetry, to which an opposed order led, and the comparison allows for that. Much of that gain may come from another filling of the f orbitals, and not from the atoms' moves.", "A distortion to a lower symmetry strains the crystal by up to 0.5% and shifts atoms by up to 0.03 Å, which is averaged out in the structure that is given. Before that averaging, 3/4 of Pu has 6 O (4 at 2.41 and 2 at 2.44 Å) and 1/4 has 6 O at 2.45 Å.", "It is a half-metal, with its gap in the minority spin. DFT can miss strong correlation in the 5f bands of plutonium, so the real states at the Fermi level may be quite different."]}}